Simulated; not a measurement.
{"formula": "FrAlTe2", "space_group": "C2/c", "property": "spin–orbit splittings at the band edges", "method": {"name": "r²SCAN with spin–orbit coupling", "program": "dft", "known_error": "In our tests on 11 semiconductors with no atom heavier than tellurium, r²SCAN's split-off energies were typically 5% under the measured ones (in Carrier and Wei, arXiv:cond-mat/0403409), while its gaps are usually too narrow, and its spin splittings have had only one test against measurement (Sakano et al., arXiv:1205.3005)."}, "notes": ["The bands, and so the gap, were made self-consistent with spin–orbit coupling, with no atom moved.", "The crystal has an inversion, which with time reversal keeps every level twofold, so no band's spins are split.", "Coordinates of k are in the reciprocal axes of the conventional cell.", "The remaining notes are on the crystal's structure and ground state.", "Nearly all the compounds of Fr from which the hull is built are copies of like elements' compounds, so a missing competing phase is likelier than usual.", "The gap in r²SCAN+rVV10 is typically 20 to 30% too narrow, by our tests."], "values": {"r²SCAN_gap_without_the_coupling_eV": 2.36, "r²SCAN_gap_with_the_coupling_eV": 2.35, "valence_top_at": "near k = (0, 0.44, 0)", "conduction_bottom_at": "near k = (0.34, 0, 0.35)", "valence_spin_splitting_meV": 0, "valence_spin_splitting_coefficient_α_eV_Å": 0, "conduction_spin_splitting_meV": 0, "conduction_spin_splitting_coefficient_α_eV_Å": 0}, "structure": {"cell": {"a": 8.14, "b": 13.473, "c": 6.577, "beta": 114.07}, "sites": [["Fr", "4e", 0, 0.1369, 0.25], ["Al", "4e", 0, 0.5023, 0.25], ["Te", "8f", 0.1892, 0.3897, 0.0996]], "relaxed_in": "r²SCAN+rVV10", "starting_structure": "a guess, made by putting other elements into another crystal's structure, with its cell estimated from like compounds, by learned potentials and a fit to DFT's volumes"}, "ground_state": {"method": "r²SCAN+rVV10", "program": "dft", "energy_above_hull_meV_per_atom": 0, "magnetic_order": "none"}, "notes_on_the_results": {"notes": ["Without the coupling, neither edge is a threefold level that lies clear of the other bands, so no split-off energy is given."]}, "run_times": {"this_property": ["r²SCAN single point, 2 runs (8 atoms): 14 s (36 k-points) and 39 s (120 k-points) on 4 vCPUs (Intel Xeon).", "r²SCAN single point with band energies, 3 runs (8 atoms, 36 k-points): from 21 s (bands at 20 k-points) to 36 s (bands at 70 k-points) on 4 vCPUs (Intel Xeon), summing to 78 s.", "r²SCAN+SOC single point with band energies (8 atoms, 36 k-points, with a search for the band edges over many further k-points): 3.8 min on 16 vCPUs (AMD EPYC).", "Together these used 70 vCPU-minutes."]}}